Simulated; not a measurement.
{"formula": "TiN", "space_group": "Fm-3m", "property": "the optical frequencies, with the atoms that move in each", "method": {"name": "lattice dynamics at Γ, starting from the crystal as relaxed in LDA", "program": "our DFT code", "run_in": "LDA", "as_run": ["Our DFT code calculated the vibrations at Γ by perturbation theory in LDA, for the relaxed crystal."], "in_general": "The harmonic frequencies at the zone centre of the primitive cell are calculated in the ground state's own method and magnetic order, for a metal or an insulator. They leave out the longitudinal shift, anharmonicity and the rest of the zone, so they can't show that a crystal is stable. Against 15 or more crystals' measurements, r²SCAN's and HSE06's highest frequency was typically 2 or 3% off, more if soft. Our DFT code gives the force constants, or VASP the forces on displaced atoms, from which our own scripts take them. The scripts impose the crystal's symmetry and the acoustic sum rule, and find the modes."}, "notes": ["Our DFT code calculated the vibrations at Γ by perturbation theory in LDA, for the relaxed crystal."], "structure": {"cell": {"a": 4.172}, "sites": [["Ti", "4a", 0, 0, 0], ["N", "4b", 0.5, 0.5, 0.5]], "relaxed_in": "LDA", "starting_structure": "a measured one from the Crystallography Open Database"}, "values": {"lowest_optical_vibration_at_Γ_in_cm⁻¹": 553, "highest_vibration_at_Γ_without_the_longitudinal_shift_in_cm⁻¹": 553}, "notes_on_the_results": {"notes": ["Optical vibrations at Γ in cm⁻¹: 553 (×3). Its kinetic energy is 77% N and 23% Ti.", "Each element's frequency in cm⁻¹, if one of its atoms moved in every primitive cell, all in step, with the other atoms held, as a root mean square over sites and directions: Ti 263 and N 486. That leaves out the forces between an atom and its own copies, the nearest 2.9 Å away, so an atom that moved alone could be far faster. The root mean square of all the frequencies at Γ, with the three acoustic ones as zero, is 391 cm⁻¹."]}, "run_times": {"this_calculation": ["Our DFT code, LDA DFPT Γ-point phonons with their ground state (2 atoms, 22×22×22 k-mesh): 20 s on 4 vCPUs (Intel Xeon)."]}}